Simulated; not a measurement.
{"formula": "LiYP4O12", "space_group": "C2/c", "property": "dielectric response", "method": {"name": "r²SCAN perturbation theory, at 0 K", "program": "dft", "known_error": "In our tests against measurements, in r²SCAN, electronic permittivities of main-group and closed-shell compounds were typically 4% too high (65 crystals), and static ones under 20 were 4% off (85, mostly measured at room temperature)."}, "notes": ["The indices and the reflectance, at normal incidence, hold well below the gap and above the vibrations, and the polarisability is by Clausius and Mossotti's relation. A single permittivity is a mean over directions, and the single index and the reflectance follow from the mean electronic permittivity. The principal indices are listed lowest first, and the birefringence is their spread.", "Tensors have x along a and y in the plane of a and b, and a Born tensor is that of the atom at its site's listed position, with a row for each direction of the field. An element's sites are numbered in the structure's order.", "The listed frequencies are harmonic, at Γ and transverse, with each degenerate set given once. Stability away from Γ wasn't calculated.", "The remaining notes are on the crystal's structure and ground state.", "The gap in r²SCAN is typically 20 to 30% too narrow, by our tests."], "values": {"static_permittivity": 6.28, "electronic_permittivity": 2.6, "ionic_permittivity": 3.67, "refractive_index": 1.61, "principal_refractive_indices": [1.603, 1.613, 1.623], "birefringence": 0.02, "reflectance_below_the_gap": 0.055, "electronic_polarisability_Å3_per_formula_unit": 18.4, "static_permittivity_tensor": [[6.35, 0, 0.25], [0, 6.58, 0], [0.25, 0, 5.89]], "electronic_permittivity_tensor": [[2.62, 0, 0.03], [0, 2.6, 0], [0.03, 0, 2.59]], "born_charges_e": [{"site": "Li", "mean": 1.1, "tensor": [[1.14, 0, -0.09], [0, 1.08, 0], [-0.12, 0, 1.07]]}, {"site": "Y", "mean": 4.02, "tensor": [[3.92, 0, -0.4], [0, 3.82, 0], [-0.22, 0, 4.33]]}, {"site": "P1", "mean": 3.61, "tensor": [[3.77, -0.27, 0.12], [0.38, 3.73, -0.14], [0.74, 0.28, 3.33]]}, {"site": "P2", "mean": 3.66, "tensor": [[3.67, 0.08, 0.69], [-0.19, 3.83, 0.26], [-0.07, 0.25, 3.48]]}, {"site": "O1", "mean": -1.56, "tensor": [[-1.11, -0.01, -0.12], [-0.04, -1.4, -0.27], [-0.13, -0.4, -2.16]]}, {"site": "O2", "mean": -1.62, "tensor": [[-2.16, 0.47, 0.18], [0.59, -1.67, -0.14], [0.25, -0.11, -1.04]]}, {"site": "O3", "mean": -1.6, "tensor": [[-1.98, 0.63, 0.31], [0.55, -1.7, -0.34], [0.16, -0.29, -1.12]]}, {"site": "O4", "mean": -1.57, "tensor": [[-1.11, -0.05, 0.02], [-0.04, -1.13, -0.1], [0.19, -0.1, -2.46]]}, {"site": "O5", "mean": -1.72, "tensor": [[-1.01, 0.13, 0.06], [0.25, -3.01, -0.42], [0.05, -0.29, -1.13]]}, {"site": "O6", "mean": -1.78, "tensor": [[-2.61, -0.37, -1.01], [-0.62, -1.1, -0.44], [-1.01, -0.34, -1.61]]}], "infrared_active_frequencies_cm-1": [102, 133, 136, 152, 164, 169, 181, 188, 200, 201, 205, 227, 283, 287, 308, 324, 337, 337, 345, 359, 386, 389, 394, 427, 433, 453, 464, 472, 499, 507, 510, 541, 574, 594, 596, 680, 725, 753, 808, 918, 1002, 1037, 1069, 1078, 1106, 1121, 1160, 1221, 1243, 1246, 1323], "permittivity_that_each_adds": [0.04, 0.06, 0.15, 0.03, 0.21, 0.3, 0.0, 0.37, 0.26, 0.02, 0.05, 0.01, 0.16, 0.0, 0.13, 0.0, 0.13, 0.02, 0.12, 0.01, 0.01, 0.05, 0.12, 0.09, 0.05, 0.05, 0.02, 0.01, 0.14, 0.0, 0.35, 0.04, 0.04, 0.0, 0.0, 0.0, 0.01, 0.02, 0.01, 0.14, 0.02, 0.2, 0.01, 0.03, 0.01, 0.02, 0.0, 0.01, 0.12, 0.03, 0.0], "other_optical_frequencies_cm-1": [82, 83, 94, 121, 122, 128, 139, 141, 152, 171, 192, 199, 202, 226, 229, 266, 284, 312, 316, 320, 337, 359, 385, 389, 400, 402, 414, 435, 447, 451, 476, 506, 525, 526, 567, 577, 590, 598, 696, 720, 770, 797, 918, 1007, 1050, 1070, 1086, 1101, 1128, 1178, 1217, 1226, 1245, 1258], "highest_polar_longitudinal_frequency_cm-1": 1338}, "structure": {"cell": {"a": 16.26, "b": 7.025, "c": 9.581, "beta": 126.13}, "sites": [["Li", "4e", 0, 0.2065, 0.25], ["Y", "4e", 0, 0.7028, 0.25], ["P", "8f", 0.1372, 0.0531, 0.615], ["P", "8f", 0.1461, 0.3489, 0.1953], ["O", "8f", 0.0646, 0.0038, 0.4271], ["O", "8f", 0.0703, 0.4149, 0.2244], ["O", "8f", 0.1129, 0.2171, 0.683], ["O", "8f", 0.1279, 0.3833, 0.0261], ["O", "8f", 0.1567, 0.1245, 0.2338], ["O", "8f", 0.2449, 0.0792, 0.6477]], "relaxed_in": "r²SCAN", "starting_structure": "a calculated one from the Materials Project"}, "ground_state": {"method": "r²SCAN", "program": "dft", "energy_above_hull_meV_per_atom": 0, "magnetic_order": "none"}, "notes_on_the_results": {"notes": ["Of the 3.67 that the ions add to the mean permittivity, 0.37 comes from the vibration at 188 cm⁻¹ (kinetic energy 46% O and 44% Y), 0.35 from that at 510 cm⁻¹ (56% O, 25% P and 19% Li) and 0.30 from that at 169 cm⁻¹ (62% O, 21% Y and 17% P). The lowest vibration that adds 0.1 or more is at 136 cm⁻¹ (81% O and 15% P), and adds 0.15. The polar vibrations' mean frequency, weighted by what each adds and taken over inverse squares, is 244 cm⁻¹. That leaves out those under 133 cm⁻¹, which together add only 0.04.", "The lowest optical vibration's kinetic energy is 41% Y, 40% O and 18% P, and the highest one's 56% O and 44% P.", "The structure's symmetry forbids piezoelectricity."]}, "run_times": {"this_property": ["r²SCAN DFPT Γ-point phonons, permittivity and Born charges with their ground state (36 atoms, 24 k-points, further k-points of its own for the field's response): 2.4 min on 16 vCPUs (Intel Xeon)."]}}